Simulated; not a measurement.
{"formula": "MgCdTe2", "space_group": "Cm", "property": "point defect", "of": {"defect": "F on Te's site", "site": ["Te", "2a", 0.065, 0, 0.6922]}, "method": {"name": "r²SCAN+rVV10 supercell at one k-point, searched from several starting structures in PBEsol, corrected for its size, and set against HSE06's band edges", "program": "VASP 6.6.1, with our DFT code for the band edges and the permittivity, and pydefect 0.10.1 for the correction", "known_error": "Twenty donors' levels were 0.15 eV from measured ones on average, but the seven deeper than 0.1 eV were 0.4 off and the worst 1.4; formation energies were 0.5 eV off for Schottky and Frenkel pairs, nearly all in halides, and a like calculation of neutral oxygen vacancies was 0.8 eV off."}, "notes": ["Charges from +1 to −3 were calculated, in a supercell of 48 atoms whose images lie 12.1 Å apart. There, at one mean-value k-point, away from Γ, VASP relaxed 22 defect structures with PBEsol, and then, with r²SCAN+rVV10, the best at each charge that the defect held. A relaxation stops, often at its first step in the second functional, once it is predicted to gain under 4 meV more in the first or 8 meV in the second, and that gain is counted. One that runs out of steps may have up to 50 meV left. The size correction (after Kumagai and Oba) uses a static permittivity of 8.6 to 8.7 by axis. Of three sites it is on the one that is lowest at a charge of +1, by 0.43 and 0.79 eV in PBEsol. Its other charges were started only there, and on another site its levels may differ. Of the four sites that Te has, only three were calculated.", "F₂ is taken as no richer than at 1000 K and 1 bar, and all else is at 0 K.", "The remaining notes are on the crystal's structure and ground state.", "The gap in r²SCAN+rVV10 is typically 20 to 30% too narrow, by our tests.", "With spin–orbit coupling a gap in r²SCAN+rVV10 is usually too narrow, so it needn't be nearer the real one than the gap without."], "caution": "Some of these results are doubtful; see the notes after them.", "structure": {"cell": {"a": 15.197, "b": 4.586, "c": 7.92, "beta": 100.07}, "sites": [["Mg", "2a", 0, 0, 0], ["Mg", "2a", 0.2507, 0, 0.7508], ["Cd", "2a", 0.5011, 0, 0.5003], ["Cd", "2a", 0.7504, 0, 0.2471], ["Te", "2a", 0.065, 0, 0.6922], ["Te", "2a", 0.3123, 0, 0.4398], ["Te", "2a", 0.5613, 0, 0.1826], ["Te", "2a", 0.814, 0, 0.9322]], "relaxed_in": "r²SCAN+rVV10", "starting_structure": "a calculated one from the Alexandria database"}, "values": {"host_band_gap_eV": 2.39, "stable_charges": [1, -1], "transition_levels": [{"charges": "+1/-1", "above_valence_band_eV": 1.55, "below_conduction_band_eV": 0.84}], "formation_energy_with_fermi_level_at_valence_band_top_eV": {"+1": 0.52, "-1": 3.62, "-2": 6.25, "-3": 9.14}, "formation_energy_with_fermi_level_in_mid_gap_eV": 1.71, "growth_for_these_energies": {"favours_the_defect": "most", "chemical_potentials_from_elements_at_0_K_eV": {"F": -5.3, "Te": -1.03}, "in_equilibrium_with": ["elemental Cd", "solid CdTe from the Materials Project", "solid MgTe from the Materials Project", "solid MgF₂ from the Materials Project"]}}, "ground_state": {"method": "r²SCAN+rVV10", "program": "our DFT code", "energy_above_hull_meV_per_atom": 2, "magnetic_order": "none"}, "notes_on_the_results": {"notes": ["Aligned by the mean electrostatic potential, HSE06's valence-band top lies 0.25 eV below r²SCAN+rVV10's, and its conduction-band bottom 0.10 eV above r²SCAN+rVV10's, whose gap is 2.04 eV with the supercell's settings. These values leave out spin–orbit coupling, which narrows the ground state's gap by 0.25 eV. Unless it is said below, a deep level stays put while those edges move, so its depth changes by that edge's shift.", "The level (+1/−1) takes more than one electron at once (negative U), and there the charge 0 lies 0.17 eV higher with its electron self-trapped (and its self-interaction taken out).", "At a charge of +1, it has 2 Mg at 1.91 Å, where Te had 2 Mg at 2.78 Å and 2 Cd at 2.83 Å (of which 2 Cd are now 4.22 to 4.29 Å away), and lies 1.1 Å off the site, and 2 Cd atoms have moved 0.7 Å away from the defect's site. At a charge of −1, it has 2 Mg at 1.90 Å, where Te had 2 Mg at 2.78 Å and 2 Cd at 2.83 Å (of which 2 Cd are now 3.34 to 3.46 Å away), and lies 1.4 Å off the site, and one Cd atom has moved 1.1 Å towards the defect's site.", "At a charge of −3 it or the atoms near it can rearrange, but the best such structure that was found misses being stable by 0.74 eV where it comes nearest: it has 2 Mg at 1.86 to 1.93 Å, where Te had 2 Mg at 2.78 Å and 2 Cd at 2.83 Å (of which 2 Cd are now 3.39 Å away), and lies 2.0 Å off the site, and 2 Cd atoms have moved 1.1 Å towards the defect's site.", "These energies put the crystal 2 meV per atom above its competing phases of other formulas, which is within the functional's error, so it is taken as level with them, which narrows the chemical potentials' range or fixes them.", "The following capture's numbers are only for information, and aren't settled, since one of its two states is never stable. At a charge of 0 the defect can capture a hole from the valence-band top, which frees 1.72 eV. The atoms then move, by 11.9 amu^½ Å in mass-weighted distance, and give 0.81 eV to phonons, so the emission peaks at 0.91 eV. Of that relaxation, 0.09 eV is the correction for the cell's size, mostly for the ions' polarisation beyond it. The motion and its forces are only those within the cell. By the forces that set off that motion, the phonons' mean energy is 14 meV, and so the Huang–Rhys factor is 59. That makes the band 0.25 eV wide at half its height in the cold, and 0.49 eV at 300 K. The two states' parabolas cross 0.25 eV up, which is the classical barrier to capture without light. Any error in HSE06's gap passes into these energies. This capture is at the level (+1/0), 1.72 eV above the valence-band top and 0.67 eV below the conduction-band bottom. That isn't among the levels above, since the state at a charge of 0 misses being stable by 0.17 eV where it comes nearest. In that state the electron traps itself. 42% of its orbital is on one Cd, with 32% in all on three Te nearby. The Cd's 3 bonds to Te, of 2.75 Å, lengthen by 0.18 Å. The Cd moves 1.05 Å relative to those neighbours.", "With the Fermi level at the valence-band top, the formation energy is 2.23 eV at a charge of 0. By these runs that charge is never stable.", "The size correction reaches 2.0 eV, so the energy at a charge of −3 is less sure. Only the nearest neighbours are listed, so longer bonds may be left out."]}, "run_times": {"this_property": ["Our DFT code, r²SCAN single point, 2 runs (8 atoms): 9 s (36 k-points) and 25 s (128 k-points) on 4 vCPUs.", "Our DFT code, r²SCAN single point with band energies (8 atoms, 36 k-points, bands at 100 k-points): 13 s on 16 vCPUs (AMD EPYC).", "Our DFT code, r²SCAN single point with band energies, 4 runs (8 atoms): from 8 s (36 k-points, bands at 10 k-points) to 24 s (80 k-points, bands at 4 k-points) on 4 vCPUs (AMD EPYC), summing to 51 s.", "Our DFT code, HSE06 single point with band energies (8 atoms, 36 k-points, bands at 1 k-point): 64 s on 16 vCPUs (AMD EPYC).", "Our DFT code, r²SCAN DFPT Γ-point phonons, permittivity and Born charges with their ground state (8 atoms, 72 k-points, further k-points of its own for the field's response): 1.8 min on 16 vCPUs (AMD EPYC).", "pydefect, finite-size charge corrections, 27 runs: 2 to 3 s each on 4 vCPUs (AMD EPYC), summing to 62 s.", "Its runs, timed or not, include those on the perfect crystal, and any on an element, but not those behind its hull of competing phases."]}}